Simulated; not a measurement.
{"formula": "Ba2CoSbO6", "space_group": "I4/mmm", "property": "band gap", "method": {"name": "HSE06, without phonons or spin–orbit coupling, but for the values that name the coupling", "program": "dft", "known_error": "In our tests on 44 magnetic insulators of 3d metals, HSE06 missed the measured gap, mostly an edge of absorption, by 0.7 eV on average, and was usually too wide."}, "notes": ["Whether the gap is direct is judged in the zone of the magnetic cell, which is twice as large as the crystal's primitive cell and folds its bands.", "Excitations within a partly filled d shell can absorb light far below this gap.", "That is with the moments along c, and is only an estimate, since a magnet's band edges may be other states in the two methods.", "The remaining notes are on the crystal's structure and ground state.", "r²SCAN+U can choose the wrong magnetic order, or give one to a crystal that really has none."], "values": {"band_gap_eV": 2.77, "gap_type": "indirect, but nearly direct", "least_direct_gap_eV": 2.79, "band_gap_with_spin_orbit_eV": 2.76, "sizes_of_the_largest_moments_within_atomic_spheres_μB": {"Co": 3.02, "O": 0.17}}, "structure": {"cell": {"a": 5.831, "c": 7.86}, "sites": [["Ba", "4d", 0, 0.5, 0.25], ["Co", "2a", 0, 0, 0], ["Sb", "2b", 0, 0, 0.5], ["O", "4e", 0, 0, 0.2395], ["O", "8h", 0.2599, 0.2599, 0]], "relaxed_in": "r²SCAN+U (U = 2.3 eV on Co)", "starting_structure": "a calculated one from the Alexandria database"}, "ground_state": {"method": "r²SCAN+U", "program": "dft", "energy_above_hull_meV_per_atom": 10, "band_gap_eV": 1.49, "band_gap_with_spin_orbit_eV": 1.47, "magnetic_order": "antiferromagnetic", "kind_of_order_is_decided_in_this_method": false}, "notes_on_the_results": {"notes": ["The gap with spin–orbit coupling is HSE06's, less the 0.01 eV that the coupling takes from the gap in r²SCAN+U on this structure.", "The remaining notes are on the crystal's structure and ground state.", "The crystal lies 10 meV per atom above another structure of this formula, one built by analogy with a form of Ba₂CoIrO₆, in space group C2/m."]}, "run_times": {"this_property": ["HSE06 single point with band energies (20 atoms, 32 k-points, bands at 4 k-points, spin-polarised): 42 s on 16 vCPUs (AMD EPYC)."]}}